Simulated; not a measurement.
{"formula": "Ge", "crystal": "Ge", "space_group": "Fd-3m", "property": "how much a point defect lowers the lattice thermal conductivity", "of": {"defect": "Na on Ge's site", "site": "8a (0.125, 0.125, 0.125)", "charge": -3, "unpaired_electrons": 0, "guest's_distance_from_that_site_in_r²SCAN_Å": 1.11, "masses_amu": {"Na": 23.0, "Ge": 72.6}, "1e20_per_cm3_as_percent_of_the_atoms": 0.23}, "series": ["Defects on Ge's site in Ge, at a charge of −3, as scatterers of heat", "Na on Ge's site in Ge, at each charge, as a scatterer of heat", "Na on Ge's site in different crystals, at a charge of −3, as a scatterer of heat"], "method": {"programs": "VASP 6.6.1 for the forces, phono3py 4.13 for three-phonon scattering and the Boltzmann equation, FourPhonon 1.3 for four-phonon scattering, and our own scripts for the sum over the three lowest branches, isotope scattering (by Tamura's formula), relaxations, force constants and T-matrix", "steps": ["The defect's spin and starting structure were taken from a separate search of ours in VASP, among several structures. By that search's energies in r²SCAN, set against HSE06's band edges, this is its stable charge for Fermi levels from 0.6 to 0.76 eV above the valence-band top, in a gap of 0.76 eV.", "It was relaxed in r²SCAN in supercells of 64 and 216 sites, and from r²SCAN's structure in HSE06 and in PBEsol in 64, each at that method's own lattice constants, in a uniform background charge. Since one k-point can distort a defect in the small supercell, r²SCAN relaxed it there with 4 symmetric ones, and the force that one alone then leaves was taken out of the other two methods' relaxations. Its distances and stretching constants are given for the large supercell in r²SCAN, and for the small one in the other two.", "In each of those, force constants were calculated for the guest and its first neighbours, and for any far-moved or spin-bearing atoms and their neighbours, by moves of ±0.02 Å, with symmetry used for equivalent atoms. In r²SCAN's small supercell that was done for the nearest 17 atoms, out to about the second neighbours, and every method takes the outer ones' part from there. HSE06 and PBEsol take the change from the small supercell to the large one from r²SCAN. Further out, to about 11 Å, the change in the force constants comes from the defect's strain and the pure crystal's third-order constants.", "Each phonon's rate of scattering is the T-matrix's, which holds to all orders for one defect in an endless crystal (after Mingo and others, 2010). It's averaged over the defect's orientations, multiplied by the concentration, and added to the phonon's other rates. A rate that is given for a frequency is a weighted mean over the phonons within about 12% of it, each scaled to it as the fourth power (or within about 20% and as the square, for the pure crystal's). So near a sharp resonance it can be far from the rate at that very frequency. Mass and bonds interfere, so their separate parts don't add up to the whole. A resonance here is a frequency at which one scattering channel's phase shift rises through an odd multiple of π/2, where that channel scatters as strongly as it can. It may be sharp or very broad, and is counted only if the shift goes on by at least 0.1π before it falls back. The shifts are found with the crystal's spectrum smoothed over about 0.2% of its highest frequency, so a resonance that needs a sharper feature of that spectrum, such as a flat band's edge, isn't counted. In 200 tests on coarser grids of frequencies and wavevectors, 96% gave the same result within 3%. In the others the lowest resonance moved by up to 60%, or was found on only one grid.", "The pure crystal was relaxed in each method, at 0 K and with no thermal expansion. HSE06's was relaxed in r²SCAN with the hybrid's change in the forces and stress added, as found in a supercell of 64 atoms.", "Its harmonic force constants come from moving each atom by ±0.02 Å, in r²SCAN in a supercell of 216 atoms. HSE06's and PBEsol's are those, plus the method's own difference from r²SCAN in 64 atoms. Each supercell has one k-point, away from Γ, and a cutoff of 420 eV. The host's Ge has its d shell in the PAW core.", "Its third- and fourth-order constants were fitted to the forces in small, randomly shaken supercells, in r²SCAN and in PBEsol. HSE06 has no fit of its own. It takes r²SCAN's, with the third order multiplied by 1.01, the ratio of the two methods' cubic forces in one shaken supercell.", "The conductivity is the lattice's alone, with three-phonon, four-phonon and natural isotope scattering, and is a mean over directions unless one is named. Relaxation times were summed over a mesh of 29,791 wavevectors, except in the three lowest branches, which our own script summed over 6,000 distinct ones that crowd towards Γ. There the three- and four-phonon rates are interpolated, with the three-phonon ones near Γ calculated on meshes two and four times as fine. For longer waves than were calculated, both are taken to fall as the square of the frequency. What the full solution of the Boltzmann equation adds to the relaxation times' result was taken from a mesh of 9,261 wavevectors, and the tunnelling between branches was added."], "known_error": "This method missed our pass mark against measurements at 300 K. For 11 impurities that give few free carriers, r²SCAN's added thermal resistivity is typically off by a factor of 1.6, either way, where the mark was 1.5. The worst three are off by 2.5 to 3, and the conductivity itself typically by 22%. Of 21 pairs of their samples that differ clearly, 15 are in the right order. A twelfth impurity gave no result. It's much worse for dopants that give free carriers. For five in Si, 3C-SiC and GaN, the measured added resistivity is typically four times r²SCAN's, and can be far more, probably because the carriers' own scattering is left out. So these values aren't those of a crystal with that many free carriers. The change in the force constants is cut off beyond the nearest atoms, in every method alike. Against r²SCAN's own forces for a frozen sound wave, on ten dopants, that put the bonds' part of the scattering off by about 10% in the middle of the acoustic band, and by a typical factor of 1.5 (2.7 at worst) at the lowest frequencies tested, either way. Against published calculations of 12 defects, r²SCAN's added resistivity is within 40% for nine. For three shallow dopants it's about two to four times smaller than theirs, which we haven't explained."}, "results": {"r²SCAN": {"mean_conductivity_at_300_K_without_free_carriers_W_per_m_K": {"pure": 57.9, "1e17 per cm³": 57.7, "1e18 per cm³": 56.0, "1e19 per cm³": 45.6, "1e20 per cm³": 22.3, "1e21 per cm³": 6.58}, "defects_per_cm3_that_lower_it_by": {"a tenth": 3.6e+18, "half": 5.3e+19}, "with_1e20_defects_per_cm3": {"fall_at_300_K_percent": 61, "added_thermal_resistivity_at_300_K_m_K_per_kW": 28, "conductivity_at_300_K_with_part_of_the_scattering_W_per_m_K": {"the change of mass alone": 51.3, "the change of the bonds alone": 21.8}, "other_conductivities_W_per_m_K": {"at 200 K": {"pure": 90.7, "with_defects": 28.6}, "at 400 K": {"pure": 42.4, "with_defects": 18.7}, "at 600 K": {"pure": 27.0, "with_defects": 14.2}, "with boundaries that limit free paths to 20 nm, at 300 K": {"pure": 8.64, "with_defects": 5.4}, "with boundaries that limit free paths to 100 nm, at 300 K": {"pure": 19.9, "with_defects": 8.76}, "with boundaries that limit free paths to 1000 nm, at 300 K": {"pure": 37.5, "with_defects": 13.1}}, "below_which_half_of_the_heat_is_carried_by_relaxation_times_at_300_K": {"frequency_THz": {"pure": 1.7}, "free_path_nm": {"pure": 270}}, "mean_scattering_rates_of_phonons_at_300_K_per_ns": {"0.5 THz": {"by_the_defects": 0.25, "by_their_mass_alone": 0.005, "by_their_bonds_alone": 0.25, "in_the_pure_crystal": 0.72}, "1 THz": {"by_the_defects": 5.4, "by_their_mass_alone": 0.083, "by_their_bonds_alone": 6.0, "in_the_pure_crystal": 3.2}, "1.5 THz": {"by_the_defects": 70, "by_their_mass_alone": 0.48, "by_their_bonds_alone": 170, "in_the_pure_crystal": 8.7}, "2 THz": {"by_the_defects": 140, "by_their_mass_alone": 3.0, "by_their_bonds_alone": 130, "in_the_pure_crystal": 21}, "3 THz": {"by_the_defects": 97, "by_their_mass_alone": 19, "by_their_bonds_alone": 100, "in_the_pure_crystal": 58}, "4 THz": {"by_the_defects": 82, "by_their_mass_alone": 22, "by_their_bonds_alone": 190, "in_the_pure_crystal": 55}}}, "lowest_resonance": {"frequency_THz": 1.7}, "the_guest's_neighbours": [{"to": "1 Ge", "distance_Å": 2.76, "stretching_constant_eV_per_Å2": 2.7}, {"to": "2 Ge", "distance_Å": 2.78, "stretching_constant_eV_per_Å2": 2.5}, {"to": "1 Ge", "distance_Å": 2.8, "stretching_constant_eV_per_Å2": 2.4}, {"to": "1 Ge", "distance_Å": 3.18, "stretching_constant_eV_per_Å2": 0.7}, {"to": "2 Ge", "distance_Å": 3.24, "stretching_constant_eV_per_Å2": 0.6}], "Ge's_neighbours_in_the_pure_crystal": [{"to": "4 Ge", "distance_Å": 2.46, "stretching_constant_eV_per_Å2": 6.8}], "principal_stiffnesses_against_moving_that_atom_alone_eV_per_Å2": {"Na": [2.1, 2.1, 5.9], "Ge in the pure crystal": [11.7, 11.7, 11.7]}}, "HSE06": {"mean_conductivity_at_300_K_without_free_carriers_W_per_m_K": {"pure": 63.6, "1e17 per cm³": 63.4, "1e18 per cm³": 61.4, "1e19 per cm³": 49.7, "1e20 per cm³": 24.1, "1e21 per cm³": 7.08}, "defects_per_cm3_that_lower_it_by": {"a tenth": 3.4e+18, "half": 5.1e+19}, "with_1e20_defects_per_cm3": {"fall_at_300_K_percent": 62, "added_thermal_resistivity_at_300_K_m_K_per_kW": 26, "conductivity_at_300_K_with_part_of_the_scattering_W_per_m_K": {"the change of mass alone": 56.3, "the change of the bonds alone": 23.6}, "other_conductivities_W_per_m_K": {"at 200 K": {"pure": 99.6, "with_defects": 30.9}, "at 400 K": {"pure": 46.5, "with_defects": 20.1}, "at 600 K": {"pure": 29.7, "with_defects": 15.3}, "with boundaries that limit free paths to 20 nm, at 300 K": {"pure": 8.86, "with_defects": 5.51}, "with boundaries that limit free paths to 100 nm, at 300 K": {"pure": 20.7, "with_defects": 8.99}, "with boundaries that limit free paths to 1000 nm, at 300 K": {"pure": 39.8, "with_defects": 13.5}}, "below_which_half_of_the_heat_is_carried_by_relaxation_times_at_300_K": {"frequency_THz": {"pure": 1.7}, "free_path_nm": {"pure": 320}}, "mean_scattering_rates_of_phonons_at_300_K_per_ns": {"0.5 THz": {"by_the_defects": 0.23, "by_their_mass_alone": 0.0048, "by_their_bonds_alone": 0.23, "in_the_pure_crystal": 0.64}, "1 THz": {"by_the_defects": 4.9, "by_their_mass_alone": 0.079, "by_their_bonds_alone": 5.4, "in_the_pure_crystal": 2.8}, "1.5 THz": {"by_the_defects": 62, "by_their_mass_alone": 0.46, "by_their_bonds_alone": 170, "in_the_pure_crystal": 8.0}, "2 THz": {"by_the_defects": 150, "by_their_mass_alone": 2.8, "by_their_bonds_alone": 130, "in_the_pure_crystal": 18}, "3 THz": {"by_the_defects": 96, "by_their_mass_alone": 19, "by_their_bonds_alone": 100, "in_the_pure_crystal": 58}, "4 THz": {"by_the_defects": 79, "by_their_mass_alone": 29, "by_their_bonds_alone": 170, "in_the_pure_crystal": 53}}}, "lowest_resonance": {"frequency_THz": 1.8}, "the_guest's_neighbours": [{"to": "2 Ge", "distance_Å": 2.76}, {"to": "2 Ge", "distance_Å": 2.77}, {"to": "2 Ge", "distance_Å": 3.2}, {"to": "1 Ge", "distance_Å": 3.23}], "Ge's_neighbours_in_the_pure_crystal": [{"to": "4 Ge", "distance_Å": 2.46, "stretching_constant_eV_per_Å2": 7.2}], "principal_stiffnesses_against_moving_that_atom_alone_eV_per_Å2": {"Na": [2.0, 2.1, 5.8], "Ge in the pure crystal": [12.1, 12.1, 12.1]}}, "PBEsol": {"mean_conductivity_at_300_K_without_free_carriers_W_per_m_K": {"pure": 48.4, "1e17 per cm³": 48.2, "1e18 per cm³": 46.6, "1e19 per cm³": 37.4, "1e20 per cm³": 18.2, "1e21 per cm³": 5.44}, "defects_per_cm3_that_lower_it_by": {"a tenth": 3.2e+18, "half": 5e+19}, "with_1e20_defects_per_cm3": {"fall_at_300_K_percent": 62, "added_thermal_resistivity_at_300_K_m_K_per_kW": 34, "conductivity_at_300_K_with_part_of_the_scattering_W_per_m_K": {"the change of mass alone": 43.8, "the change of the bonds alone": 17.8}, "other_conductivities_W_per_m_K": {"at 200 K": {"pure": 77.1, "with_defects": 23.5}, "at 400 K": {"pure": 35.0, "with_defects": 15.1}, "at 600 K": {"pure": 21.8, "with_defects": 11.3}, "with boundaries that limit free paths to 20 nm, at 300 K": {"pure": 7.3, "with_defects": 4.58}, "with boundaries that limit free paths to 100 nm, at 300 K": {"pure": 16.0, "with_defects": 7.1}, "with boundaries that limit free paths to 1000 nm, at 300 K": {"pure": 30.3, "with_defects": 10.4}}, "below_which_half_of_the_heat_is_carried_by_relaxation_times_at_300_K": {"frequency_THz": {"pure": 1.4}, "free_path_nm": {"pure": 370}}, "mean_scattering_rates_of_phonons_at_300_K_per_ns": {"0.5 THz": {"by_the_defects": 0.41, "by_their_mass_alone": 0.0064, "by_their_bonds_alone": 0.41, "in_the_pure_crystal": 0.77}, "1 THz": {"by_the_defects": 11, "by_their_mass_alone": 0.11, "by_their_bonds_alone": 17, "in_the_pure_crystal": 3.5}, "1.5 THz": {"by_the_defects": 190, "by_their_mass_alone": 0.76, "by_their_bonds_alone": 110, "in_the_pure_crystal": 12}, "2 THz": {"by_the_defects": 110, "by_their_mass_alone": 4.7, "by_their_bonds_alone": 110, "in_the_pure_crystal": 34}, "3 THz": {"by_the_defects": 93, "by_their_mass_alone": 23, "by_their_bonds_alone": 97, "in_the_pure_crystal": 80}, "4 THz": {"by_the_defects": 100, "by_their_mass_alone": 5.2, "by_their_bonds_alone": 110, "in_the_pure_crystal": 99}}}, "lowest_resonance": {"frequency_THz": 1.4}, "the_guest's_neighbours": [{"to": "2 Ge", "distance_Å": 2.77}, {"to": "2 Ge", "distance_Å": 2.79}, {"to": "2 Ge", "distance_Å": 3.16}, {"to": "1 Ge", "distance_Å": 3.18}], "Ge's_neighbours_in_the_pure_crystal": [{"to": "4 Ge", "distance_Å": 2.47, "stretching_constant_eV_per_Å2": 6.6}], "principal_stiffnesses_against_moving_that_atom_alone_eV_per_Å2": {"Na": [1.6, 1.7, 5.5], "Ge in the pure crystal": [10.9, 10.9, 10.9]}}}, "agreement": "At 300 K, 1e20 of these defects per cm³ lower the mean conductivity by 61% in r²SCAN, 62% in HSE06 and 62% in PBEsol. So the methods roughly agree on the added resistivity, whose largest value is 1.33 times the smallest. Beside that of the Ge that it replaces, the guest's mean stiffness is 71% lower in r²SCAN, 73% lower in HSE06 and 73% lower in PBEsol. In every method the change of the bonds alone scatters more than that of mass. The lowest resonance is at 1.7 THz in r²SCAN, 1.8 THz in HSE06 and 1.4 THz in PBEsol.", "structure": {"host": {"cell_in_Å": {"r²SCAN": {"a": 5.68}, "HSE06": {"a": 5.675}, "PBEsol": {"a": 5.701}}, "sites_in_r²SCAN": [["Ge", "8a", 0.125, 0.125, 0.125]], "origin_choice": 2, "starting_structure": "a measured one from the Crystallography Open Database"}, "the_guest's_place_in_r²SCAN_as_fractions_of_the_cell": [0.242, 0.01, 0.231], "nearby_atoms_in_r²SCAN_in_Å_from_the_guest_with_x_along_a_and_y_in_the_plane_of_a_and_b": [["Na", 0.0, 0.0, 0.0], ["Ge", 1.56, -1.58, 1.63], ["Ge", 0.6, 1.96, -1.86], ["Ge", -1.97, -0.61, -1.86], ["Ge", -1.94, 1.92, 0.62], ["Ge", 2.19, -2.2, -0.68], ["Ge", 2.2, 0.73, 2.25], ["Ge", -0.74, -2.21, 2.25], ["Ge", -0.77, -2.13, -3.41], ["Ge", 2.12, 0.75, -3.41], ["Ge", -0.74, 3.46, 2.17], ["Ge", -3.48, 0.73, 2.17], ["Ge", 2.14, 3.5, -0.69], ["Ge", -3.51, -2.15, -0.69], ["Ge", 3.57, -0.72, -2.07], ["Ge", 0.71, -3.58, -2.07], ["Ge", 3.58, 2.13, 0.78], ["Ge", -2.15, -3.59, 0.78], ["Ge", 0.72, 2.12, 3.64], ["Ge", -2.13, -0.73, 3.64]]}, "notes": {"on all the methods": ["These values are for this defect alone, spread at random, with no clusters or precipitates. The higher concentrations may be far more than the crystal can dissolve.", "A charged defect comes with free carriers or with other defects that balance its charge, and their own scattering is left out, as is any heat that carriers conduct. For a shallow dopant, the free carriers can scatter more than the dopant does.", "In r²SCAN the guest has moved 1.1 Å off the site of the Ge that it replaces, so it isn't a plain substitution, and is more like an interstitial beside a vacancy.", "Spin–orbit coupling is left out.", "In r²SCAN, the added resistivity at 1e20 per cm³ changes by 2.6% without the finest mesh of wavevectors, by relaxation times, and by 0.67% if the second neighbours' own force constants come from the strain alone.", "In the small supercell, one k-point leaves a force of up to 0.22 eV/Å in r²SCAN on the structure that was relaxed with several. So the defect feels its periodic images strongly there, and the other methods' differences from r²SCAN are less sure.", "The pure crystal's band gap closes, or nearly so, at Γ in PBEsol. The supercells' k-points avoid Γ, and have a gap.", "The pure crystal's own force constants and scattering rates were calculated once beforehand, in 178 core-hours, which the runs below leave out.", "VASP prints its BRMIX warning once in a charged cell's first, rough run, since that starts from neutral atoms' density. That one is harmless."], "on r²SCAN": ["The guest is held so loosely that it would move by 0.17 Å (root mean square) along its softest direction at 300 K, against 0.08 Å in the pure crystal. Harmonic force constants describe that poorly, so these values are rough."], "on HSE06": ["The guest is held so loosely that it would move by 0.17 Å (root mean square) along its softest direction at 300 K, against 0.08 Å in the pure crystal. Harmonic force constants describe that poorly, so these values are rough."], "on PBEsol": ["The guest is held so loosely that it would move by 0.20 Å (root mean square) along its softest direction at 300 K, against 0.09 Å in the pure crystal. Harmonic force constants describe that poorly, so these values are rough.", "Its highest filled level lies only 0.21 eV below the lowest empty one of that spin. The force constants are sensitive to that gap, and phonons may also scatter by exciting the electrons, which is left out."]}, "run_times": ["r²SCAN relaxation in VASP, 4 runs (64 to 216 atoms): 514 to 1,709 s each on 32 vCPUs (AMD EPYC, Intel Xeon).", "r²SCAN relaxation in VASP (64 atoms): 176 s on 16 vCPUs (AMD EPYC).", "r²SCAN force constants in VASP, 2 runs (64 atoms): 1,217 to 3,414 s each on 16 vCPUs (AMD EPYC).", "the change in the force constants, and the supercell's stability, 4 runs: 1 to 2 s each on 4 vCPUs (AMD EPYC, Intel Xeon).", "r²SCAN force constants in VASP, 8 runs (216 atoms): 1,034 to 2,130 s each on 32 vCPUs (AMD EPYC).", "the T-matrix, and the Boltzmann equation in phono3py, 3 runs: 284 to 330 s each on 16 vCPUs (AMD EPYC, Intel Xeon).", "the scattering's phase shifts, for any resonances, 3 runs: 70 to 113 s each on 16 vCPUs (AMD EPYC).", "HSE06 relaxation in VASP (64 atoms): 580 s on 16 vCPUs (AMD EPYC).", "HSE06 force constants in VASP, 2 runs (64 atoms): 1,469 to 3,199 s each on 16 vCPUs (AMD EPYC, Intel Xeon).", "PBEsol relaxation in VASP (64 atoms): 119 s on 16 vCPUs (Intel Xeon).", "PBEsol force constants in VASP (64 atoms): 526 s on 16 vCPUs (Intel Xeon)."]}